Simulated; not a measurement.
{"property": "hyperfine couplings of a paramagnetic defect, as ESR and ENDOR would see them", "host": "silicon", "formula": "Si", "defect": "In on a site of Si next to an interstitial Cr", "symbol": "In_Si–Cr_i", "charge": 1, "spin_S": "2", "method": "Every coupling is calculated by DFT, and not measured, in the plane-wave PAW program VASP 6.6.1 (a patched build), with the tensors as in Szász, Hornos, Marsman and Gali (Phys. Rev. B 88, 075202). Each is under its method's name: the screened hybrid HSE06; DD-PBE0, an unscreened hybrid with a share of 1/ε∞ = 0.089 of exact exchange (with ε∞ from HSE06 in our DFT code); the meta-GGA r²SCAN; or the GGA PBEsol. With less exact exchange a trapped carrier tends to spread further. The cell has 216 sites, on r²SCAN's lattice from our DFT code, with the Γ point alone, a cutoff of 400 eV and the PAW files Cr_pv, In and Si_GW. The starting structure and the spin came from an earlier search over sites, shapes and spins, in r²SCAN and HSE06 in our DFT code. HSE06 relaxed it at that spin, aiming at forces under 0.05 eV/Å. Each method was then made self-consistent at that one structure and spin, from HSE06's orbitals. To show the one k-point's error, which is probably smaller in the hybrids, PBEsol was also run on a 2×2×2 Monkhorst–Pack mesh. The contact term includes VASP's perturbative term for the core's polarisation at Cr, which VASP finds with a GGA's potential in every method. It leaves out the frozen core's polarisation at In and Si. No quadrupole coupling is given for In, as the field gradient there depends too much on the PAW file or on spin–orbit coupling. No zero-field splitting is given, since this method can't give one for spins on heavier atoms or on separate anions. The calculation is scalar-relativistic, with no spin–orbit coupling, and so has no g shift and no orbital term. It has no vibrations either. Nuclear spins, moments and abundances are from EasySpin's table, after Stone (IAEA INDC(NDS)-0658 and 0650).", "lab_check": "For transition-metal guests' own nuclei, the method missed its check against 28 measured couplings: HSE06's median error in a coupling's size was 39%, with 8 within 30%. DD-PBE0's was 39%, r²SCAN's 51% and PBEsol's 48%. Even the 16 d³ and d⁵ ions of V to Fe, which have little orbital moment, were all too small in size in HSE06, by 30 to 57%. The 5 d⁷ and d⁸ ions of Co, Ni and Cu, whose orbital term is left out, were all too large, by 15 to 216%. For nuclei other than transition-metal guests' own, the method passed its check against 73 measured couplings of 45 centres: HSE06's median error in a coupling's size was 7%, with 65 within 30%. DD-PBE0's was 7%, r²SCAN's 10% and PBEsol's 19%. HSE06's median error in 16 measured quadrupole couplings' sizes was 8%, and 58 of 71 centres had the point group of their source's model. Signs weren't checked, and many of the measured values were read from abstracts or from others' tables. Another 8 measured centres have no finished calculation.", "known_error": "In tests in HSE06 on a few centres, the largest coupling of the atom with the most spin changed by up to 7% in a cell twice as large (5 centres, in SiC, AlN, Si₃N₄ and HfO₂), by up to 3% with a higher cutoff and finer grids (9 centres), and by under 1% when relaxed further (10). In the first two of those tests, weaker couplings changed by up to 11% and 6%. All of those were at the Γ point. For five more centres in smaller cells of InGaZnO₄, In₂O₃ and ZnO, three of them at a mean-value point, the higher cutoff and finer grids changed none by over 4%. In narrower gaps the spin reaches further, and the errors are larger: for Se⁺ in Si, in PBEsol, 512 sites on a mesh changed the nearest Si's coupling by about 20%, and a weaker one by over a factor of two. Each PAW file was tested on a few small radicals or free ions, against all-electron X2C in PySCF in the same functional, with the coupling's operator by our own code. Each isotope below has VASP's error in a for the worst test with s-like spin, and for the worst with pure p or d spin, whose a comes from polarisation alone, where there was such a test. Those errors are percentages of the all-electron HSE06 value, and a positive one lies on the side away from zero. With p or d spin, much of r²SCAN's and PBEsol's difference from HSE06 in a is this error in the core's treatment, so b and the atoms' spins compare the functionals more fairly. The field gradients weren't tested in that way. Quadrupole couplings of B, Zn, Ga, Ge and In may be somewhat off. Searching 61 defects again, with three times the random moves, found a lower state at 7 of their 183 stable charges (4%).", "definitions": "Couplings are for H = S·A·I, with the state's whole spin S, and include the sign of the isotope's magnetic moment. The isotropic part a is the contact term. The axial part b is half of the dipolar principal value of largest size, so an axial tensor has a + 2b along its axis and a − b across it. At g = 2, 28.0 MHz splits a line by 1 mT. Vzz is the electric field gradient's principal value of largest size, and η is |Vxx − Vyy|/|Vzz|. In the methods other than HSE06, b and Vzz are from the principal values whose axes lie nearest to HSE06's. An atom's spin is the net spin, in electrons, of all the space that is nearer to it than to any other atom, so a vacancy's is shared among its neighbours. The parts by angular momentum are those within its PAW sphere, which misses much of a diffuse orbital and can take in some of a neighbour's. Places are in Å from the defect's middle. They and the axes are in the Cartesian frame of the primitive cell below. A small v is a vacancy.", "notes": ["Spin lies in the d shell of Cr. Except in high-spin d⁵ and octahedral d³, the missing orbital term can change its couplings by up to a factor of three, or even their sign."], "structure_in_HSE06": {"in_words": "One Cr lies between the sites, with 9 Si at 2.52 to 2.85 Å and 1 In at 2.61 Å. One In lies 0.32 Å from a 4-fold site of Si, with 4 Si at 2.45 to 2.68 Å and 1 Cr at 2.61 Å. Those two atoms are 2.61 Å apart.", "atoms_as_element_x_y_z_spin": ["Cr -0.81 0.73 -0.72 3.80", "In 0.81 -0.73 0.72 -0.04", "Si 2.14 -2.17 2.17 -0.01", "Si -2.30 2.25 0.62 0.06", "Si -2.30 -0.62 -2.24 0.06", "Si 0.62 2.23 -2.23 0.05", "Si 2.03 0.89 -0.88 0.05", "Si -0.94 -1.97 -0.88 -0.04", "Si -0.94 0.88 1.97 -0.04", "Si -3.59 0.79 -0.78 0.04", "Si -0.80 0.79 -3.52 0.03", "Si -0.80 3.53 -0.79 0.03"]}, "spin_on_all_atoms_by_element": {"HSE06": {"Cr": 3.8, "In": -0.04, "Si": 0.24}, "DD-PBE0": {"Cr": 3.5, "In": -0.01, "Si": 0.51}, "r²SCAN": {"Cr": 3.6, "In": -0.02, "Si": 0.42}, "PBEsol": {"Cr": 3.1, "In": 0.01, "Si": 0.89}, "PBEsol on the mesh": {"Cr": 3.21, "In": 0.0, "Si": 0.79}}, "isotopes": {"¹¹⁵In": {"I": "9/2", "γ/2π_MHz/T": 9.386, "Q_barn": 0.77, "natural_abundance_percent": 95.71, "tests_on_radicals": {"with s-like spin": {"all_electron_a_in_HSE06_MHz": 3007, "VASP's_error_percent": {"HSE06": -1, "r²SCAN": 1, "PBEsol": 4}}, "with pure p spin": {"all_electron_a_in_HSE06_MHz": -489, "VASP's_error_percent": {"HSE06": 8, "r²SCAN": 53, "PBEsol": 2}}, "VASP's_error_in_b_in_HSE06_percent": 2}}, "⁵³Cr": {"I": "3/2", "γ/2π_MHz/T": -2.411, "Q_barn": -0.15, "natural_abundance_percent": 9.501, "tests_on_radicals": {"with pure d spin": {"all_electron_a_in_HSE06_MHz": 62.9, "VASP's_error_percent": {"HSE06": 1, "r²SCAN": 27, "PBEsol": 7}}}}, "²⁹Si": {"I": "1/2", "γ/2π_MHz/T": -8.465, "natural_abundance_percent": 4.6832, "tests_on_radicals": {"with s-like spin": {"all_electron_a_in_HSE06_MHz": -416, "VASP's_error_percent": {"HSE06": 1, "r²SCAN": -5, "PBEsol": 2}}, "with pure p spin": {"all_electron_a_in_HSE06_MHz": -145, "VASP's_error_percent": {"HSE06": 3, "r²SCAN": -15, "PBEsol": 8}}, "VASP's_error_in_b_in_HSE06_percent": -1}}}, "about_the_shells": "No symmetry was imposed on the runs. The approximate point group has those of the crystal's operations that keep the nearby atoms within 0.07 Å (0.2 Å in a flexible network, if its bonds match), and the main spins and their couplings within 15%, in HSE06 or on a mesh if one was run. Spins and tensors are averaged over it, since the supercell and its k-point often have less symmetry than the defect. Where they split like nuclei by more than that, the group found is too low. A shell is the nuclei of one element that lie about as far from the defect's middle and whose principal values match within about 5% of the largest, by symmetry or by chance. Its values are their mean, and its place, neighbours and axis are those of one of them. Only the defect's own atoms, those with the most spin and the most strongly coupled are given, and none that lies nearly as close to the defect's image in the next cell. The values are for one frozen structure, whose spin can be gathered on fewer atoms than ESR finds. A real centre that hops or tunnels between like distortions shows their average, and one on another of the host's sites may differ.", "approximate_point_group": "Cs", "shells": [{"nucleus": "¹¹⁵In", "count": 1, "role": "the defect's own", "caution": "Some of these results are doubtful; see the notes after them.", "place_Å": "0.81 -0.73 0.72", "from_the_nearest_atom_with_the_most_spin_Å": 2.61, "neighbours": "4 Si at 2.45 to 2.68 Å and 1 Cr at 2.61 Å", "spin_on_each_atom": {"HSE06": -0.039, "DD-PBE0": -0.014, "r²SCAN": -0.021, "PBEsol": 0.011, "PBEsol on the mesh": 0.001}, "spin_in_its_sphere_in_HSE06": {"s": -0.005, "p": -0.064, "d": 0.004}, "isotropic_a_MHz": {"HSE06": -18.9, "DD-PBE0": -10.6, "r²SCAN": -8.66, "PBEsol": 2.23, "PBEsol on the mesh": -10.3}, "axial_b_MHz": {"HSE06": -11.6, "DD-PBE0": -9.63, "r²SCAN": -9.95, "PBEsol": -7.72, "PBEsol on the mesh": -6.71}, "principal_values_in_HSE06_MHz": [-42.1, -13.2, -1.44], "axis_of_b_in_HSE06": "0.00 0.71 0.71", "notes_on_the_results": {"caution": ["Between the one k-point and the mesh, PBEsol differs by over a third in this shell's largest hyperfine coupling, so every method is rough there."]}}, {"nucleus": "⁵³Cr", "count": 1, "role": "the defect's own and the one with the most spin in HSE06", "place_Å": "-0.81 0.73 -0.72", "neighbours": "9 Si at 2.52 to 2.85 Å and 1 In at 2.61 Å", "spin_on_each_atom": {"HSE06": 3.798, "DD-PBE0": 3.505, "r²SCAN": 3.598, "PBEsol": 3.103, "PBEsol on the mesh": 3.212}, "spin_in_its_sphere_in_HSE06": {"s": 0.038, "p": 0.038, "d": 3.541}, "isotropic_a_MHz": {"HSE06": 17.7, "DD-PBE0": 15.4, "r²SCAN": 6.23, "PBEsol": 14.0, "PBEsol on the mesh": 14.3}, "core's_part_of_a_in_HSE06_MHz": 50.6, "axial_b_MHz": {"HSE06": -2.71, "DD-PBE0": -2.5, "r²SCAN": -2.09, "PBEsol": -2.15, "PBEsol on the mesh": -2.14}, "principal_values_in_HSE06_MHz": [20.7, 20.0, 12.2], "axis_of_b_in_HSE06": "0.97 0.17 -0.17", "quadrupole_coupling_eQVzz/h_MHz": {"HSE06": 14.8, "DD-PBE0": 11.9, "r²SCAN": 10.2, "PBEsol": 8.18, "PBEsol on the mesh": 8.35}, "η_in_HSE06": 0.26}, {"nucleus": "²⁹Si", "count": 2, "place_Å": "-0.94 -1.97 -0.88", "from_the_nearest_atom_with_the_most_spin_Å": 2.71, "neighbours": "3 Si at 2.34 to 2.36 Å, 1 In at 2.67 Å and 1 Cr at 2.71 Å", "spin_on_each_atom": {"HSE06": -0.04, "DD-PBE0": -0.011, "r²SCAN": -0.018, "PBEsol": 0.019, "PBEsol on the mesh": 0.016}, "spin_in_its_sphere_in_HSE06": {"s": -0.005, "p": -0.025, "d": 0.001}, "isotropic_a_MHz": {"HSE06": 9.89, "DD-PBE0": 7.04, "r²SCAN": 8.34, "PBEsol": 5.25, "PBEsol on the mesh": 5.05}, "axial_b_MHz": {"HSE06": 2.96, "DD-PBE0": 2.57, "r²SCAN": 2.83, "PBEsol": 2.22, "PBEsol on the mesh": 1.97}, "principal_values_in_HSE06_MHz": [15.8, 8.58, 5.28], "axis_of_b_in_HSE06": "0.28 0.87 0.41"}, {"nucleus": "²⁹Si", "count": 1, "place_Å": "0.62 2.23 -2.23", "from_the_nearest_atom_with_the_most_spin_Å": 2.56, "neighbours": "4 Si at 2.33 to 2.41 Å and 1 Cr at 2.56 Å", "spin_on_each_atom": {"HSE06": 0.05, "DD-PBE0": 0.065, "r²SCAN": 0.062, "PBEsol": 0.083, "PBEsol on the mesh": 0.079}, "spin_in_its_sphere_in_HSE06": {"s": -0.004, "p": 0.004, "d": 0.008}, "isotropic_a_MHz": {"HSE06": 8.31, "DD-PBE0": 7.62, "r²SCAN": 8.06, "PBEsol": 5.5, "PBEsol on the mesh": 5.41}, "axial_b_MHz": {"HSE06": 0.68, "DD-PBE0": 0.82, "r²SCAN": 0.84, "PBEsol": 0.94, "PBEsol on the mesh": 0.85}, "principal_values_in_HSE06_MHz": [9.67, 7.87, 7.38], "axis_of_b_in_HSE06": "-0.48 -0.62 0.62"}, {"nucleus": "²⁹Si", "count": 2, "place_Å": "-2.30 -0.62 -2.24", "from_the_nearest_atom_with_the_most_spin_Å": 2.52, "neighbours": "4 Si at 2.32 to 2.42 Å and 1 Cr at 2.52 Å", "spin_on_each_atom": {"HSE06": 0.06, "DD-PBE0": 0.076, "r²SCAN": 0.074, "PBEsol": 0.095, "PBEsol on the mesh": 0.088}, "spin_in_its_sphere_in_HSE06": {"s": -0.003, "p": 0.007, "d": 0.007}, "isotropic_a_MHz": {"HSE06": 7.63, "DD-PBE0": 7.04, "r²SCAN": 7.34, "PBEsol": 4.91, "PBEsol on the mesh": 5.23}, "axial_b_MHz": {"HSE06": 0.99, "DD-PBE0": 1.12, "r²SCAN": 1.15, "PBEsol": 1.28, "PBEsol on the mesh": 1.11}, "principal_values_in_HSE06_MHz": [9.61, 7.4, 5.88], "axis_of_b_in_HSE06": "0.54 0.79 0.30"}, {"nucleus": "²⁹Si", "count": 1, "place_Å": "2.03 0.89 -0.88", "from_the_nearest_atom_with_the_most_spin_Å": 2.85, "neighbours": "3 Si at 2.34 to 2.37 Å, 1 In at 2.58 Å and 1 Cr at 2.85 Å", "spin_on_each_atom": {"HSE06": 0.047, "DD-PBE0": 0.06, "r²SCAN": 0.058, "PBEsol": 0.069, "PBEsol on the mesh": 0.06}, "spin_in_its_sphere_in_HSE06": {"s": 0.002, "p": 0.011, "d": 0.002}, "isotropic_a_MHz": {"HSE06": -5.21, "DD-PBE0": -4.36, "r²SCAN": -4.85, "PBEsol": -2.66, "PBEsol on the mesh": -4.06}, "axial_b_MHz": {"HSE06": -1.79, "DD-PBE0": -2.06, "r²SCAN": -2.18, "PBEsol": -2.26, "PBEsol on the mesh": -2.01}, "principal_values_in_HSE06_MHz": [-8.8, -3.49, -3.35], "axis_of_b_in_HSE06": "0.02 -0.71 0.71"}, {"nucleus": "²⁹Si", "count": 1, "place_Å": "1.97 3.58 -3.57", "from_the_nearest_atom_with_the_most_spin_Å": 4.89, "neighbours": "4 Si at 2.33 to 2.36 Å", "spin_on_each_atom": {"HSE06": 0.018, "DD-PBE0": 0.023, "r²SCAN": 0.021, "PBEsol": 0.029, "PBEsol on the mesh": 0.028}, "spin_in_its_sphere_in_HSE06": {"s": 0.003, "p": 0.005, "d": 0.001}, "isotropic_a_MHz": {"HSE06": -6.9, "DD-PBE0": -7.69, "r²SCAN": -8.27, "PBEsol": -8.1, "PBEsol on the mesh": -8.25}, "axial_b_MHz": {"HSE06": -0.67, "DD-PBE0": -0.83, "r²SCAN": -0.76, "PBEsol": -0.96, "PBEsol on the mesh": -0.89}, "principal_values_in_HSE06_MHz": [-8.25, -6.23, -6.23], "axis_of_b_in_HSE06": "0.58 0.58 -0.58"}, {"nucleus": "²⁹Si", "count": 2, "place_Å": "-3.61 -1.98 -3.59", "from_the_nearest_atom_with_the_most_spin_Å": 4.84, "neighbours": "4 Si at 2.32 to 2.36 Å", "spin_on_each_atom": {"HSE06": 0.005, "DD-PBE0": 0.012, "r²SCAN": 0.008, "PBEsol": 0.021, "PBEsol on the mesh": 0.02}, "spin_in_its_sphere_in_HSE06": {"s": 0.002, "p": -0.002, "d": 0.001}, "isotropic_a_MHz": {"HSE06": -4.92, "DD-PBE0": -5.74, "r²SCAN": -6.04, "PBEsol": -6.24, "PBEsol on the mesh": -6.46}, "axial_b_MHz": {"HSE06": -0.17, "DD-PBE0": -0.36, "r²SCAN": -0.26, "PBEsol": -0.57, "PBEsol on the mesh": -0.54}, "principal_values_in_HSE06_MHz": [-5.27, -4.8, -4.69], "axis_of_b_in_HSE06": "0.55 0.33 0.77"}], "agreement_between_methods": {"about": "Each is against HSE06. The overlap is 1 − Σ|s − s′|/Σ(|s| + |s′|) over all atoms, and is 1 where their spins are the same. The counts and the mean are over the shells above that have a principal value of 5 MHz or more in HSE06, and the mean is of the changes' sizes, in the principal value whose axis lies nearest to that of HSE06's largest.", "DD-PBE0": {"overlap_of_the_atoms'_spins": 0.93, "shells_with_the_same_sign_of_a": "8 of 8", "same_strongest_shell": true, "mean_change_in_the_largest_principal_value_percent": 14}, "r²SCAN": {"overlap_of_the_atoms'_spins": 0.95, "shells_with_the_same_sign_of_a": "8 of 8", "same_strongest_shell": true, "mean_change_in_the_largest_principal_value_percent": 19}, "PBEsol": {"overlap_of_the_atoms'_spins": 0.84, "shells_with_the_same_sign_of_a": "7 of 8", "same_strongest_shell": true, "mean_change_in_the_largest_principal_value_percent": 32}}, "host_crystal": {"space_group": "Fd-3m", "primitive_cell_Å": ["0.0000 2.7221 -2.7221", "-2.7221 -2.7221 0.0000", "0.0000 2.7221 2.7221"], "supercell_matrix": [[-3, -6, -3], [-3, 0, 3], [-3, 0, -3]], "nearest_image_Å": 16.3}, "run_times": ["a rough start in PBEsol or PBEsol+U, an HSE06 relaxation, and the couplings in HSE06 and then in the three other methods, and in PBEsol on a mesh, in VASP (217 atoms): 8,313 s on 32 vCPUs (AMD EPYC)."]}